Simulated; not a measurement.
{"formula": "AgGaGeSe4", "space_group": "I-4", "property": "Raman spectrum", "method": {"name": "harmonic modes at Γ, from force constants by displacements in r²SCAN+rVV10, and Born charges and Raman tensors by perturbation theory in r²SCAN, with Placzek's formula for a powder's areas at 532 nm and 300 K, off resonance", "program": "The DFT code, with our own scripts for the modes, their symmetries and their areas", "known_error": "In our tests on 40 insulators, half of 110 measured Raman lines were met within 1.4%, and nine in ten within 7%; the line of largest area was the one that is measured strongest in 8 of 10 crystals (whose spectra we took from memory), and no efficiency was set against a measured one."}, "notes": ["Strongest means of largest area. Widths aren't calculated, and a narrow line may stand taller.", "Only a few kinds of bond are examined in naming a mode's motion, so it may also stretch others.", "Stability away from Γ wasn't calculated.", "The remaining notes are on the crystal's structure and ground state.", "r²SCAN+rVV10 puts Cu's and Ag's filled d levels too high, so such a compound's gap is typically 0.6 to 1.1 eV too narrow, and can close."], "caution": "Some of these results are doubtful; see the notes after them.", "values": {"lines_allowed_by_symmetry": 13, "strongest_line_cm-1": 177, "strongest_line_percent_of_area": 48, "strongest_line_efficiency_1e-9_per_cm_per_sr": 4800, "total_efficiency_1e-9_per_cm_per_sr": 10000, "lines": [{"frequency_cm-1": 48, "symmetry": "E", "area_percent_of_strongest": null, "kinetic_energy_and_motion": "Se 47%, Ag 45%"}, {"frequency_cm-1": 67, "symmetry": "B", "area_percent_of_strongest": 2, "kinetic_energy_and_motion": "Ag 59%, Se 19%, Ga 18%"}, {"frequency_cm-1": 101, "symmetry": "E", "area_percent_of_strongest": 12, "kinetic_energy_and_motion": "Se 51%, Ga 28%"}, {"frequency_cm-1": 128, "symmetry": "B", "area_percent_of_strongest": 5, "kinetic_energy_and_motion": "Se 71%, Ge 25%"}, {"frequency_cm-1": 131, "symmetry": "A", "area_percent_of_strongest": 31, "kinetic_energy_and_motion": "Se 100%"}, {"frequency_cm-1": 151, "symmetry": "E", "area_percent_of_strongest": 20, "kinetic_energy_and_motion": "Se 61%, Ag 30%"}, {"frequency_cm-1": 162, "symmetry": "B", "area_percent_of_strongest": 8, "kinetic_energy_and_motion": "Se 56%, Ga 21%, Ag 17%"}, {"frequency_cm-1": 177, "symmetry": "A", "area_percent_of_strongest": 100, "kinetic_energy_and_motion": "Se 100%"}, {"frequency_cm-1": 208, "symmetry": "A", "area_percent_of_strongest": 22, "kinetic_energy_and_motion": "Se 100%"}, {"frequency_cm-1": 240, "symmetry": "B", "area_percent_of_strongest": 2, "kinetic_energy_and_motion": "Se 50%, Ge 50%; stretches Ge–Se"}, {"frequency_cm-1": 241, "symmetry": "E", "area_percent_of_strongest": 4, "kinetic_energy_and_motion": "Ga 50%, Se 48%; stretches Ga–Se"}, {"frequency_cm-1": 253, "symmetry": "B", "area_percent_of_strongest": 3, "kinetic_energy_and_motion": "Ga 48%, Se 48%; stretches Ga–Se"}, {"frequency_cm-1": 279, "symmetry": "E", "area_percent_of_strongest": "<1", "kinetic_energy_and_motion": "Ge 60%, Se 37%; stretches Ge–Se"}], "optical_modes_by_where_symmetry_allows_them": {"Raman": "3A", "Raman and infrared": "5B + 5E"}, "mean_electronic_permittivity": 7.26}, "structure": {"cell": {"a": 5.887, "c": 10.25}, "sites": [["Ag", "2a", 0, 0, 0], ["Ga", "2b", 0, 0, 0.5], ["Ge", "2c", 0, 0.5, 0.25], ["Se", "8g", 0.2343, 0.2349, 0.3615]], "relaxed_in": "r²SCAN+rVV10", "starting_structure": "a calculated one from the Alexandria database"}, "ground_state": {"method": "r²SCAN+rVV10", "program": "dft", "energy_above_hull_meV_per_atom": 8, "magnetic_order": "none"}, "notes_on_the_results": {"notes": ["Its lines under 50 cm⁻¹ aren't counted among the strongest, in the shares or in the efficiencies. They lie close to the laser's own line, and their areas go nearly as the inverse square of an unsure frequency. As calculated, and in percent of the strongest line above 50 cm⁻¹, the area is 50 at 48 cm⁻¹.", "In the vibration at 177 cm⁻¹, with the largest move of an atom taken as 0.1 Å, the first-order changes of length include +0.04 Å for Ge–Se (2.38 Å long), +0.06 Å for Ga–Se (2.41 Å long) and −0.08 Å for Ag–Se (2.63 Å long).", "With a least direct gap of only 1.70 eV in r²SCAN+rVV10, the Raman strengths are rough, and in our test a gap of 1.2 eV gave ZnO the wrong strongest line. They grow fast as a gap narrows, so any error in the gap shows in them, and a laser of 2.33 eV that is near the real gap, or above it, gives other strengths, by resonance.", "Polar modes are given at their transverse frequencies, with only the Raman area that is scattered within about 15 cm⁻¹ of those. Their longitudinal and oblique waves scatter at other frequencies, up to 292 cm⁻¹, and are left out of the lines, the total and the shares.", "The remaining notes are on the crystal's structure and ground state.", "The crystal lies 8 meV per atom above another structure of this formula, one from our own calculations in space group I-4 too but with its atoms arranged differently."]}, "run_times": {"this_property": ["r²SCAN+rVV10 finite-difference Γ-point phonons with their ground state (7 atoms, 5×5×5 k-mesh): 54 s on 16 vCPUs (Intel Xeon).", "r²SCAN DFPT permittivity and Born charges with their ground state (7 atoms, 5×5×5 k-mesh, further k-points of its own for the field's response): 17 s on 16 vCPUs (AMD EPYC).", "r²SCAN DFPT Raman tensors and χ⁽²⁾ with their ground state (7 atoms, 4×4×4 k-mesh, 6×6×6 k-mesh for the density and further k-points of its own for the field's response): 4.2 min on 16 vCPUs (AMD EPYC).", "Together these used 87 vCPU-minutes."]}}